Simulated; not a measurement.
{"formula": "CH5MnO4P", "space_group": "Pnma", "property": "refractive index and optical absorption", "method": {"name": "r²SCAN+rVV10 by independent particles, moved to HSE06's gap, without excitons, local fields, phonons or spin–orbit coupling", "program": "dft", "known_error": "We have no test on magnets, and in our tests on 54 other crystals with direct gaps over 1.2 eV, it missed the refractive index measured below the gap by 3% on average."}, "notes": ["In a magnet one shift for all transitions is crude, and those within an ion's own shell, which colour many such crystals, are missing. Local fields would lower the index and the absorption most for light polarised perpendicular to its layers. In our tests on four layered semiconductors, that index less the one within the layers was 0.2 to 0.6 too high, so a large birefringence may be half the real one, and a small one many times too small or of the wrong sign.", "The onsets share the error of HSE06's gap. We have no test on such salts of divalent manganese, and in our tests on ten ionic halides without moments, to which it gave 4 to 6 eV, HSE06 was 1.1 to 2.6 eV narrower than the measured band gap.", "The remaining notes are on the crystal's structure and ground state.", "Without a U, the gap in r²SCAN+rVV10 of a compound with moments on an open d shell can be several times too narrow.", "r²SCAN+rVV10 can choose the wrong magnetic order, or give one to a crystal that really has none."], "values": {"refractive_index_at_long_wavelengths": 1.58, "electronic_permittivity": 2.49, "refractive_index_at_589_nm": 1.59, "refractive_index_at_589_nm_by_polarisation": {"along a": 1.58, "along b": 1.59, "along c": 1.6}, "birefringence_at_long_wavelengths": 0.024, "birefringence_at_589_nm": 0.025, "abbe_number": 67, "onset_of_direct_absorption_at_1_per_μm_eV": 5.68, "onset_above_band_gap_eV": 0.54, "onset_of_direct_absorption_at_10_per_μm_eV": 8.08, "direct_absorption_at_589_nm_per_μm": 0, "efficiency_of_an_ideal_solar_cell_0.5_μm_thick_by_direct_absorption_percent": 0.0}, "structure": {"cell": {"a": 16.972, "b": 5.778, "c": 4.82}, "sites": [["Mn", "4c", 0.2359, 0.25, 0.1777], ["H", "4c", 0.4645, 0.25, 0.0321], ["H", "8d", 0.018, 0.5969, 0.2178], ["H", "8d", 0.1472, 0.116, 0.7302], ["C", "4c", 0.4547, 0.25, 0.8084], ["P", "4c", 0.3513, 0.25, 0.7391], ["O", "4c", 0.1443, 0.25, 0.8525], ["O", "4c", 0.3381, 0.25, 0.4285], ["O", "8d", 0.186, 0.5362, 0.3839]], "relaxed_in": "r²SCAN+rVV10", "starting_structure": "a calculated one from the Materials Project"}, "ground_state": {"method": "r²SCAN+rVV10", "program": "dft", "energy_above_hull_meV_per_atom": 40, "magnetic_order": "antiferromagnetic"}, "notes_on_the_results": {"notes": ["Every transition is moved up by 1.71 eV, which makes the least direct gap 5.20 eV, as in HSE06. The band gap in HSE06 is 5.14 eV, and without phonons nothing is absorbed between the two.", "The transition across r²SCAN+rVV10's least direct gap, at Γ, is weak: its Kane energy 2|p|²/m is 0.04 eV, as a mean over polarisations (0.02 along a, 0.09 along b and 0.00 along c). That is summed over the 4 transitions within about 0.03 eV of the lowest. The first transition at that point whose mean Kane energy is 1 eV or more lies 2.70 eV higher.", "Direct absorption that is under 1 per μm, but can still matter in a thick piece, begins at the least direct gap of 5.20 eV.", "The polarisations' onsets lie close together: their spread, from where one reaches 1 per μm to where all do, is 0.03 eV.", "Up to 12 eV, the mean ε₂, smoothed, has peaks of 0.24 at 5.9 eV, 0.34 at 7.2 eV and 1.9 at 9.9 eV.", "The remaining notes are on the crystal's structure and ground state.", "The crystal's relaxation began in space group Pna2_1 with 48 atoms in the primitive cell, and ended within 0.03 Å of the higher symmetry of space group Pnma."]}, "run_times": {"this_property": ["HSE06 single point with band energies (48 atoms, 12 k-points, bands at 6 k-points, spin-polarised): 3.3 min on 16 vCPUs (AMD EPYC).", "r²SCAN+rVV10 single point with independent-particle optics, 2 runs (48 atoms, 100 k-points, spin-polarised): 2.3 min (1 k-point for the optics, 87 empty bands) and 35 min (136 empty bands) on 16 vCPUs (AMD EPYC).", "Together these used 11 vCPU-hours."]}}